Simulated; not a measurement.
{"formula": "YAl3C3", "space_group": "P6_3/mmc", "property": "Seebeck coefficient against doping and temperature", "of": {"carriers": "holes"}, "method": {"name": "Boltzmann equation at a constant relaxation time, on HSE06's bands with spin–orbit coupling, as our own script fitted them to its levels and r²SCAN's", "program": "The DFT code and BoltzTraP2 26.3.1", "known_error": "In our tests on 16 doped crystals with gaps under 1 eV in r²SCAN, it missed 66 measured coefficients by 20 μV/K in the median, and nine in ten by under 70. Our checks add no k-points between the lines that a note describes, so a value can occasionally be off by several times what they show, above all where many bands cross near an edge, as in a supercell."}, "notes": ["Each mass is that of one parabolic band with as many holes and the same conductivity or Seebeck coefficient. Those are of the holes alone, and count the undoped crystal's own among them.", "The values without an axis are for grains of all orientations side by side.", "While one sign of carrier conducts, the coefficient depends on how the relaxation time changes with energy, and not on its length. The second set of values has scattering in proportion to the density of states, which in doped crystals missed measurements by more, nearly always falling short, and sometimes had the wrong sign.", "The highest power factor is sought among the dopings of 10¹⁷ to 10²¹ per cm³ that give the coefficient the carriers' own sign, and leave the Fermi level within 0.5 eV of the gap.", "Doping only moves the Fermi level in the static crystal's bands, which is crude at 10²¹ per cm³. Phonon drag and polarons are left out, and whether the crystal can be so doped or so heated isn't calculated.", "The remaining notes are on the crystal's structure and ground state.", "In an intermetallic compound, boride, carbide or silicide of a transition metal, the gap in r²SCAN can be too wide as well as too narrow."], "caution": "Some of these results are doubtful; see the notes after them.", "values": {"net_doping_per_cm3": [1e+18, 1e+19, 1e+20, 1e+21], "seebeck_coefficient_microvolt_per_K": {"300 K": [404, 213, 72, 34], "600 K": [474, 305, 136, 64], "900 K": [23, 331, 193, 91]}, "seebeck_coefficient_with_scattering_by_density_of_states_microvolt_per_K": {"300 K": [353, 165, 36, 0], "600 K": [426, 244, 75, -3], "900 K": [145, 274, 112, 4]}, "seebeck_coefficient_by_axis_microvolt_per_K": {"a": {"300 K": [409, 219, 80, 54], "600 K": [441, 325, 166, 96], "900 K": [-232, 312, 245, 128]}, "c": {"300 K": [402, 211, 69, null], "600 K": [486, 298, 124, null], "900 K": [314, 340, 167, null]}}, "conductivity_over_relaxation_time_1e18_per_ohm_m_s": {"300 K": [0.078, 0.76, 6.5, null], "600 K": [0.07, 0.67, 5.9, 36], "900 K": [0.24, 0.62, 5.3, 34]}, "conductivity_over_relaxation_time_by_axis_1e18_per_ohm_m_s": {"a": {"300 K": [0.028, 0.28, 2.5, 30], "600 K": [0.029, 0.27, 2.6, 30], "900 K": [0.19, 0.3, 2.7, 30]}, "c": {"300 K": [0.18, 1.7, 14, null], "600 K": [0.15, 1.5, 13, null], "900 K": [0.33, 1.2, 10, null]}}, "undoped_seebeck_coefficient_microvolt_per_K": {"300 K": -99, "600 K": -102, "900 K": -108}, "undoped_seebeck_coefficient_with_scattering_by_density_of_states_microvolt_per_K": {"300 K": 319, "600 K": 125, "900 K": 46}, "undoped_seebeck_coefficient_by_axis_microvolt_per_K": {"a": {"300 K": -738, "600 K": -448, "900 K": -336}, "c": {"300 K": 656, "600 K": 352, "900 K": 243}}, "undoped_conductivity_over_relaxation_time_1e18_per_ohm_m_s": {"300 K": 2.1e-05, "600 K": 0.019, "900 K": 0.24}, "undoped_conductivity_over_relaxation_time_by_axis_1e18_per_ohm_m_s": {"a": {"300 K": 1.7e-05, "600 K": 0.016, "900 K": 0.22}, "c": {"300 K": 2.8e-05, "600 K": 0.024, "900 K": 0.28}}, "undoped_carriers_of_each_sign_per_cm3": {"300 K": 120000000000000.0, "600 K": 1.2e+17, "900 K": 1.7e+18}, "fermi_level_below_the_valence_band_top_eV": {"300 K": [-0.06, 0.01, 0.14, 0.43], "600 K": [-0.17, -0.05, 0.11, 0.41], "900 K": [-0.25, -0.13, 0.07, 0.39]}, "conductivity_mass_in_electron_masses": {"300 K": [0.36, 0.37, 0.44, null], "600 K": [0.41, 0.42, 0.47, 0.79], "900 K": [0.48, 0.49, 0.53, 0.83]}, "seebeck_mass_in_electron_masses": {"300 K": [0.5, 0.5, 0.53, 1.1], "600 K": [0.53, 0.53, 0.57, 1.1], "900 K": [0.6, 0.6, 0.65, 1.1]}, "highest_power_factor_over_relaxation_time_1e10_W_per_m_K2_s": {"300 K": null, "600 K": null, "900 K": null}, "doping_at_that_power_factor_per_cm3": {"300 K": null, "600 K": null, "900 K": null}, "seebeck_coefficient_at_that_power_factor_microvolt_per_K": {"300 K": null, "600 K": null, "900 K": null}, "with_a_coefficient_of_at_least_100_microvolt_per_K": {"highest_power_factor_over_relaxation_time_1e10_W_per_m_K2_s": {"300 K": null, "600 K": 11, "900 K": null}, "doping_at_that_power_factor_per_cm3": {"300 K": null, "600 K": 2e+20, "900 K": null}, "seebeck_coefficient_at_that_power_factor_microvolt_per_K": {"300 K": null, "600 K": 102, "900 K": null}}, "gap_of_these_bands_eV": 0.6}, "structure": {"cell": {"a": 3.421, "c": 17.275}, "sites": [["Y", "2a", 0, 0, 0], ["Al", "2c", "1/3", "2/3", 0.25], ["Al", "4f", "1/3", "2/3", 0.6342], ["C", "2d", "1/3", "2/3", 0.75], ["C", "4f", "1/3", "2/3", 0.0935]], "relaxed_in": "r²SCAN", "starting_structure": "a calculated one from the Materials Project"}, "ground_state": {"method": "r²SCAN", "program": "dft", "energy_above_hull_meV_per_atom": 0, "magnetic_order": "none"}, "notes_on_the_results": {"notes": ["The bands are r²SCAN's, corrected by a fit to HSE06's own levels at 44 k-points. Near the edges the fit misses a point that is left out of it by about 1 meV, on average.", "The bands have a gap of 0.60 eV, against a gap of 0.22 eV in r²SCAN with spin–orbit coupling.", "The sums count the calculated bands' states within 1.2 eV of the band edges, with BoltzTraP2's limit on the Fermi function's argument (fd._FD_XMAX) set to 60. For the second set, our script finds the mean squared velocity at each energy in bins of 0.005 meV, on up to eight randomly shifted k-meshes.", "BoltzTraP2 interpolated the bands from 212 k-points that symmetry leaves distinct, and misses further points near the edges by about 1 meV. The crystal's lattice planes lie up to 17.3 Å apart, so each k-point near a band edge was put on a line of 12 across the zone, at right angles to those planes. As a check, the sums were repeated with lines of half as many, and with a Fourier series that is smoother from one line to the next, each time with other random shifts. That changes the given tables of Seebeck coefficients and conductivities by 5% or less, with a coefficient's size taken as at least 86 μV/K and at most 500. Any that it changes by over 5%, or doesn't give, is null, as is an axis's coefficient wherever its conductivity is. So is any mass or power factor that rests on one, or itself changes by over 10%, or whose best doping isn't settled.", "The undoped crystal's own electrons and holes change the coefficient by 10 μV/K or more up to 10¹⁸ per cm³ at 600 K and up to 10¹⁹ at 900 K, and the second set's often at heavier doping and lower temperature too. Those values hang on the gap, and on giving electrons and holes the same relaxation time.", "The undoped values hang on the gap, and the coefficient above all on the assumption that electrons and holes have the same relaxation time. At 300, 600 and 900 K the two sets disagree even in its sign, so the bands alone don't settle it. At 300 K they hold only for a perfect crystal, since a real one's defects can outnumber so few carriers."]}, "run_times": {"this_property": ["r²SCAN+SOC single point with band energies, 5 runs (14 atoms, 162 k-points): from 7 s (bands at 14 k-points) to 20 s (bands at 114 k-points) on 16 vCPUs, summing to 64 s.", "Gaussian-process model of a hybrid's correction to the bands, 3 runs: 1 s each on 4 vCPUs (Intel Xeon), summing to 3 s.", "HSE06+SOC single point with band energies, 2 runs (14 atoms, 72 k-points, light settings): 80 s (bands at 12 k-points) and 1.7 min (bands at 18 k-points) on 16 vCPUs (AMD EPYC).", "BoltzTraP2, band interpolation and Boltzmann transport, 3 runs (14 atoms, 8 bands): from 24 s (167 irreducible k-points) to 34 s (212 irreducible k-points) on 4 vCPUs (AMD EPYC), summing to 86 s.", "Together these used 71 vCPU-minutes."]}}